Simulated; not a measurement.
{"formula": "Cs3TiF6", "space_group": "Immm", "property": "magnetic ground state among collinear orders", "method": {"name": "r²SCAN+U (U = 1.4 eV on Ti)", "program": "dft", "known_error": "On oxides and halides with a U in our tests, it told rightly whether a magnet has a net moment or is an antiferromagnet in 158 of 184, missed measured ordered moments by 0.3 μB on average, and gave an order to 10 of 11 that really have none. Its competing phases and elements may have used any of our builds. Put on one zero, their energies agreed within 0.13 meV per atom in nine of ten, but about one magnetic run in fifty ended in another state."}, "notes": ["The moments are spins alone, and a site's is that within a sphere whose radius is about 0.4 of its atom's shortest bond.", "In our tests on five chlorides and bromides, the gap in r²SCAN with a U was up to 1.5 eV too narrow. We have tested no fluoride, whose gap may be several eV too narrow.", "A U can give moments to a compound with one d electron that really has none, as it does the metal SrVO₃, and VO₂, whose ions really pair.", "With a U, an order of the d orbitals can distort a crystal far more than it really does."], "caution": "Some of these results are doubtful; see the notes after them.", "structure": {"cell": {"a": 6.588, "b": 6.89, "c": 9.606}, "sites": [["Cs", "2a", 0, 0, 0], ["Cs", "4j", 0.5, 0, 0.2564], ["Ti", "2c", 0.5, 0.5, 0], ["F", "4i", 0, 0, 0.2912], ["F", "8n", 0.2926, 0.2944, 0]], "relaxed_in": "r²SCAN+U (U = 1.4 eV on Ti)", "starting_structure": "a calculated one from the Materials Project"}, "values": {"magnetic_order": "ferromagnetic", "kind_of_order_is_decided_in_this_method": false, "net_moment_μB_per_formula_unit": 1.0, "magnetisation_T": 0.053, "site_moments_μB": {"Ti": 0.72}}, "ground_state": {"method": "r²SCAN+U", "program": "dft", "energy_above_hull_meV_per_atom": 0}, "notes_on_the_results": {"notes": ["The lowest orders that were compared lie within 1 meV per magnetic atom of each other, so in this method the crystal would order only below about 10 K, if at all, unless other pairs of spins couple more strongly.", "The crystal's relaxation began in space group Fm-3m with 10 atoms in the primitive cell, and didn't keep that symmetry.", "The magnetic order is undecided, since the lowest states are too close to rank with confidence. One of them has opposed spins and no net moment, and the values are for another.", "This is the lowest state found from six collinear starts. With the full k-points, and relaxed only where that promised a gain, the best other state, in which the share of Ti–Ti pairs that are opposed is none at 6.59 Å, all at 6.77 Å and none at 6.89 Å, lies within 0.1 meV per Ti of it.", "The electrons with a U may settle in several states, and this is the lowest that a search found in this cell. The orbitals with a U have less symmetry than the starting structure, and the atoms were free to follow. A run that starts from free atoms' orbitals, with high parallel spins, ends instead in a metal. That lies 65 meV per atom above the lowest state that a search of the orbitals finds, with both on a starting guess that a learned potential had relaxed and DFT hadn't."]}}